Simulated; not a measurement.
{"formula": "GaAl(PO4)2", "space_group": "C2", "property": "orbital make-up of the electronic states", "method": {"name": "r²SCAN, with Löwdin's projections of the states", "program": "our DFT code", "known_error": "In our tests on 61 crystals, our DFT code and VASP agreed within 0.05 eV on a centre and 1 point on a share nine times in ten, but another choice of orbitals often changes a share by 10 to 60% of itself, and typically moves a centre by 0.1 eV, or by 0.3 for an early metal's d and 0.7 for a metal's p."}, "notes": ["Our DFT code projects the states on free atoms' orbitals, made orthogonal by Löwdin's method, and our own script averages over energy, so counts and shares are approximate.", "A shell's centre is the mean energy of the middle 80% of its filled states, over all its element's atoms, and its marks are the means around their 10% and 90% points. Its count includes its share of the bonds, so a formally empty shell has one too.", "What a shell has below the lowest energy that is counted, as in the 2s bands of N, O and F, is left out, so its count can be short.", "Energies are from the valence-band top, and states are counted down to −12 eV, or −17 for Ga 4s. A shell may have gaps between its marks, so its centre is a mean and needn't be a level. Weight in a distant band can pull a mark far out, and the centre too.", "The shares of the highest filled and the lowest empty state are means over any states that are degenerate with them. Those within 0.3 eV can differ, since a flatter band nearby can outweigh that state.", "The remaining notes are on the crystal's structure and ground state.", "The gap in r²SCAN is typically 20 to 30% too narrow, by our tests."], "caution": "Some of these results are doubtful; see the notes after them.", "values": {"filled_shells": {"Ga 4s": {"electrons_per_atom": 0.5, "centre_eV": -7.17, "lower_mark_eV": -8.8, "upper_mark_eV": -3.5}, "Ga 4p": {"electrons_per_atom": 0.8, "centre_eV": -4.37, "lower_mark_eV": -7.0, "upper_mark_eV": -1.8}, "Al 3p": {"electrons_per_atom": 0.7, "centre_eV": -4.35, "lower_mark_eV": -7.4, "upper_mark_eV": -1.5}, "P 3p": {"electrons_per_atom": 1.0, "centre_eV": -4.98, "lower_mark_eV": -6.5, "upper_mark_eV": -2.3}, "O 2p": {"electrons_per_atom": 5.1, "centre_eV": -2.56, "lower_mark_eV": -6.5, "upper_mark_eV": -0.4}}, "shares_within_0.3_eV_of_the_valence_band_top_percent": {"O 2p": 98, "the rest": 1}, "shares_within_0.3_eV_of_the_conduction_band_bottom_percent": {"Ga 4s": 35, "O 2p": 8, "Al 3p": 3, "Ga 4p": 2, "P 3p": 1, "the rest": 51}, "shares_of_the_highest_filled_state_percent": {"O 2p": 99, "the rest": 1}, "shares_of_the_lowest_empty_state_percent": {"Ga 4s": 36, "O 2p": 7, "P 3p": 1, "the rest": 56}}, "structure": {"cell": {"a": 7.044, "b": 7.028, "c": 6.911, "beta": 90.53}, "sites": [["Ga", "2a", 0, 0, 0], ["Al", "2b", 0, 0.6208, 0.5], ["P", "4c", 0.1871, 0.3086, 0.7498], ["O", "4c", 0.0551, 0.1387, 0.7855], ["O", "4c", 0.0682, 0.4833, 0.6981], ["O", "4c", 0.1836, 0.7655, 0.421], ["O", "4c", 0.1991, 0.8452, 0.0634]], "relaxed_in": "r²SCAN", "starting_structure": "a calculated one from the Materials Project"}, "ground_state": {"method": "r²SCAN", "program": "our DFT code", "energy_above_hull_meV_per_atom": 8, "magnetic_order": "none"}, "notes_on_the_results": {"notes": ["The rest of the states lies in shells that aren't named, such as most elements' outer s, or in no orbital, as between the atoms. At the conduction-band bottom it is so large that the named shells are a poor description."]}, "run_times": {"this_property": ["Our DFT code, r²SCAN single point with density of states (12 atoms, 100 k-points, 968-point k-mesh for the density of states): 24 s on 16 vCPUs (AMD EPYC)."]}}